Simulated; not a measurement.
{"formula": "TlNiBr3", "space_group": "Pnma", "property": "Bader charges", "method": {"name": "r²SCAN+U+rVV10 (U = 2.4 eV on Ni), with Bader's analysis of the density", "program": "our DFT code", "known_error": "In our tests on over 100 crystals, our DFT code's and VASP's mean charges of an element differed by 0.01 e in the median, and by about 0.3 e at most, in perchlorates, where our DFT code's match a calculation with all the electrons."}, "notes": ["Sites are numbered by element in the order of the structure's list, and are given only where an element's atoms differ by 0.05 e or more.", "A Bader charge is not an oxidation state: in a salt it's usually smaller, and in an alloy it also counts how the atoms share the space.", "Our own script averages the atoms' charges, and gives any maximum of the density on a bond between two like atoms of a non-metal or metalloid to those atoms.", "The values leave out spin–orbit coupling.", "The remaining notes are on the crystal's structure and ground state.", "In our tests on five chlorides and bromides, the gap in r²SCAN with a U was up to 1.5 eV too narrow.", "r²SCAN+U+rVV10 can choose the wrong magnetic order, or give one to a crystal that really has none."], "values": {"mean_charges_e": {"Tl": 0.69, "Ni": 1.02, "Br": -0.57}, "charges_of_unlike_sites_e": {"Br1": -0.6, "Br2": -0.58, "Br3": -0.54}, "mean_basin_volumes_Å3": {"Tl": 28.8, "Ni": 11.3, "Br": 30.5}}, "structure": {"cell": {"a": 9.172, "b": 3.814, "c": 15.07}, "sites": [["Tl", "4c", 0.0586, 0.25, 0.1732], ["Ni", "4c", 0.3451, 0.25, 0.9468], ["Br", "4c", 0.2284, 0.25, 0.7963], ["Br", "4c", 0.3205, 0.25, 0.5008], ["Br", "4c", 0.4762, 0.25, 0.0986]], "relaxed_in": "r²SCAN+U+rVV10 (U = 2.4 eV on Ni)", "starting_structure": "a calculated one from the Open Quantum Materials Database"}, "ground_state": {"method": "r²SCAN+U+rVV10", "program": "our DFT code", "energy_above_hull_meV_per_atom": 3, "magnetic_order": "antiferromagnetic"}, "run_times": {"this_property": ["Our DFT code, r²SCAN+U+rVV10 single point with Bader charges (40 atoms, 40 k-points, spin-polarised): 8.4 min on 16 vCPUs (Intel Xeon)."]}}